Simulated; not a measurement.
{"formula": "La2Mn2O3Se2", "space_group": "I4/mmm", "property": "surface energy and band edges", "of": {"face": "(1 0 1)", "termination": "half a plane of MnO, with La at 0.75 Å beneath it as cut"}, "method": {"name": "r²SCAN on a slab, with HSE06 for the band edges that are marked so", "program": "dft", "known_error": "Magnets with a gap are untested, and on ten faces of other crystals ionisation energies were on average 0.8 eV too low in r²SCAN and 0.4 eV off in HSE06, and up to 1.7 and 1.1 too low."}, "notes": ["The slab was started in the crystal's magnetic order, and no other was tried at the face.", "The band edges are the crystal's own, and leave out the face's states in the gap.", "The moments are sizes, for each element's outermost atoms, however deep those lie. Each is within a sphere whose radius is about 0.4 of its atom's shortest bond, so a change in that bond at the face changes the value by that alone.", "The cut leaves half of one plane on each side, and a face that ends in a whole plane can have very different values.", "The cut breaks 9.9 La–Se (3.36 Å), 5.0 La–O (2.39 Å), 5.0 Mn–Se (2.80 Å) and 2.5 Mn–O (2.05 Å) bonds per nm², besides 5.0 Mn–Mn (2.91 Å) contacts, for the two new faces together.", "The slab's atoms weren't shaken in DFT, so any distortion that orders the orbitals at the face may have been missed. In our tests with a U on six faces whose ions have a choice of orbitals, shaking lowered two surface energies, by 12 and 23%.", "The slab is bare and stoichiometric. A learned potential (PET-OMat) chose its cut and starting positions, from which r²SCAN relaxed it, with its middle held. A reconstruction may have been missed.", "The remaining notes are on the crystal's structure and ground state.", "r²SCAN can choose the wrong magnetic order, or give one to a crystal that really has none."], "caution": "Some of these results are doubtful; see the notes after them.", "structure": {"cell": {"a": 4.11, "c": 19.154}, "sites": [["La", "4e", 0, 0, 0.1867], ["Mn", "4c", 0, 0.5, 0], ["O", "2a", 0, 0, 0], ["O", "4d", 0, 0.5, 0.25], ["Se", "4e", 0, 0, 0.401]], "relaxed_in": "r²SCAN", "starting_structure": "a calculated one from the Materials Project", "slab": {"atoms": 90, "thickness_A": 20.1, "surface_cell": {"a": 4.11, "b": 19.59, "gamma": 90.0}}}, "values": {"surface_energy_J_per_m2": 0.9, "ionisation_energy_eV": 3.12, "electron_affinity_eV": 1.81, "ionisation_energy_hse06_eV": 3.72, "electron_affinity_hse06_eV": 1.22, "gap_at_face_eV": 1.16, "empty_surface_states_below_conduction_bottom_eV": 0.15, "tensile_surface_stress_averaged_over_directions_N_per_m": 1.2, "outer_atoms_move_out_from_slab_middle_A": {"O": -0.23, "Mn": -0.31}, "moment_within_spheres_of_topmost_atoms_μB": {"Mn": 3.91}, "their_moment_within_spheres_in_the_crystal_μB": {"Mn": 3.92}}, "ground_state": {"method": "r²SCAN", "program": "dft", "energy_above_hull_meV_per_atom": 0, "magnetic_order": "antiferromagnetic"}, "notes_on_the_results": {"notes": ["Another cut of this face gives 0.9 J/m², as the mean of its two sides.", "Another cut of this face, which the learned potential puts about as low or lower, wasn't calculated to the end or failed a check.", "The remaining notes are on the crystal's structure and ground state.", "Without a U, the gap in r²SCAN of a compound with moments on an open d shell can be several times too narrow."]}, "run_times": {"this_property": ["The learned potential PET-OMat, first guess at the structure, which DFT may not use (9 atoms): 11 s on 4 vCPUs (AMD EPYC).", "The learned potential PET-OMat, screening and relaxations of candidate slabs, 4 runs (at most 96 atoms): from 58 s (1 face) to 7.7 min (12 faces) on 16 vCPUs (AMD EPYC), summing to 12 min.", "r²SCAN single point, 22 runs (spin-polarised): from 6 s (18 atoms, 48 k-points) to 4.4 min (18 atoms, 714 k-points) on 16 vCPUs, summing to 28 min.", "r²SCAN single point, 5 runs (spin-polarised): from 17 s (9 atoms, 70 k-points) to 33 s (18 atoms, 60 k-points) on 4 vCPUs (Intel Xeon), summing to 2.0 min.", "r²SCAN single point (90 atoms, 42 k-points, spin-polarised, cell with vacuum): 20 min on 32 vCPUs (Intel Xeon).", "r²SCAN relaxation in a fixed cell, 10 runs (spin-polarised, cell with vacuum): from 21 s (36 atoms, 9 k-points, 4 steps) to 3.2 min (54 atoms, 16 k-points, 4 steps) on 16 vCPUs, summing to 17 min.", "r²SCAN single point with band energies, 5 runs (spin-polarised, cell with vacuum): from 2.1 min (54 atoms, 25 k-points, bands at 38 k-points) to 8.2 min (90 atoms, 10 k-points, bands at 15 k-points) on 16 vCPUs, summing to 24 min.", "r²SCAN single point with band energies (9 atoms, 75 k-points, bands at 1 k-point, spin-polarised): 10 s on 4 vCPUs (Intel Xeon).", "HSE06 single point with band energies (9 atoms, 75 k-points, bands at 5 k-points, spin-polarised): 59 s on 16 vCPUs (Intel Xeon).", "HSE06 single point, 5 runs (spin-polarised, cell with vacuum): from 2.3 min (54 atoms, 3 k-points) to 5.5 min (36 atoms, 9 k-points) on 16 vCPUs, summing to 19 min.", "Together these used 38 vCPU-hours.", "These runs were for 6 cuts of its faces together."]}}